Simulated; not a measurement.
{"formula": "Rb2Tl2ZnF6", "space_group": "C2/m", "property": "spin–orbit splittings at the band edges", "method": {"name": "r²SCAN with spin–orbit coupling", "program": "dft", "known_error": "In our tests on 11 semiconductors with no atom heavier than tellurium, r²SCAN's split-off energies were typically 5% under the measured ones (in Carrier and Wei, arXiv:cond-mat/0403409), while its gaps are usually too narrow, and its spin splittings have had only one test against measurement (Sakano et al., arXiv:1205.3005)."}, "notes": ["The bands, and so the gap, were made self-consistent with spin–orbit coupling, with no atom moved.", "The crystal has an inversion, which with time reversal keeps every level twofold, so no band's spins are split.", "Coordinates of k are in the reciprocal axes of the conventional cell.", "The remaining notes are on the crystal's structure and ground state.", "Without spin–orbit coupling, the gap in r²SCAN of a halide of Tl or Pb is typically about 10% too narrow.", "With spin–orbit coupling a gap in r²SCAN is usually too narrow, so it needn't be nearer the real one than the gap without."], "values": {"r²SCAN_gap_without_the_coupling_eV": 4.02, "r²SCAN_gap_with_the_coupling_eV": 3.86, "valence_top_at": "zone-boundary point k = (0, 1, 0.5)", "conduction_bottom_at": "near k = (0.26, 1, 0.03)", "valence_spin_splitting_meV": 0, "valence_spin_splitting_coefficient_α_eV_Å": 0, "conduction_spin_splitting_meV": 0, "conduction_spin_splitting_coefficient_α_eV_Å": 0}, "structure": {"cell": {"a": 6.796, "b": 11.216, "c": 6.248, "beta": 104.93}, "sites": [["Rb", "4g", 0, 0.3444, 0], ["Tl", "4h", 0, 0.1654, 0.5], ["Zn", "2a", 0, 0, 0], ["F", "4i", 0.1758, 0, 0.756], ["F", "8j", 0.1752, 0.129, 0.1769]], "relaxed_in": "r²SCAN", "starting_structure": "a calculated one from the Alexandria database"}, "ground_state": {"method": "r²SCAN", "program": "dft", "energy_above_hull_meV_per_atom": 83, "magnetic_order": "none"}, "notes_on_the_results": {"notes": ["Without the coupling, neither edge is a threefold level that lies clear of the other bands, so no split-off energy is given."]}, "run_times": {"this_property": ["r²SCAN+SOC single point with band energies (11 atoms, 40 k-points, with a search for the band edges over many further k-points): 19 s on 16 vCPUs (Intel Xeon)."]}}